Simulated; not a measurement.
{"formula": "ZnTe", "space_group": "F-43m", "property": "the elastic constants, and the bulk, shear and Young's moduli, in a hybrid", "method": {"name": "small strains in a hybrid, starting from the crystal as relaxed in B3LYP", "program": "dft", "run_in": "B3LYP", "as_run": ["The DFT code strained the relaxed crystal in B3LYP. Its stresses are corrected for a coarse k-mesh by runs of r²SCAN."], "in_general": "The crystal is strained slightly along each independent direction, in the hybrid that relaxed it and its own magnetic order. Each cell's atoms are relaxed on a coarse k-mesh, and r²SCAN's change of stress on a fine one corrects for that, except in a magnetic or correlated insulator, or where a strain nearly closes r²SCAN's gap. The moduli are Hill's means at 0 K. The DFT code relaxes the crystal and each strained cell's atoms, and gives the stresses. Our own scripts combine them and fit the constants."}, "notes": ["The DFT code strained the relaxed crystal in B3LYP. Its stresses are corrected for a coarse k-mesh by runs of r²SCAN."], "values": {"bulk_modulus_in_GPa": 41, "shear_modulus_in_GPa": 24, "Young's_modulus_in_GPa": 60}, "structure": {"cell": {"a": 6.25}, "sites": [["Zn", "4a", 0, 0, 0], ["Te", "4c", 0.25, 0.25, 0.25]], "relaxed_in": "B3LYP", "starting_structure": "a measured one from the Crystallography Open Database"}, "notes_on_the_results": {"notes": ["Elastic constants in GPa (atoms relaxed under strains of about 1%): C₁₁ = 62.6, C₁₂ = 30.6, C₄₄ = 30.7.", "A polycrystal, by Hill's mean: bulk modulus 41.2 GPa, shear modulus 23.6 GPa, Young's modulus 59.5 GPa, Poisson's ratio 0.26.", "Held at the hybrid's lattice and not its own, and with its atoms relaxed, r²SCAN gives a bulk modulus of 36.4 GPa and a shear modulus of 23.7 GPa."]}, "run_times": {"this_calculation": ["r²SCAN relaxation in a fixed cell for the elastic constants, 3 runs (2 atoms, 7×7×7 k-mesh): from 4 s (1 step) to 14 s (3 steps) on 4 vCPUs, summing to 27 s.", "B3LYP relaxation in a fixed cell for the elastic constants, 2 runs (2 atoms, 5×5×5 k-mesh, 2 steps): 11 to 12 s each on 16 vCPUs.", "r²SCAN single point for the elastic constants, 4 runs (2 atoms): from 1 s (5×5×5 k-mesh) to 2 s (7×7×7 k-mesh) on 4 vCPUs (AMD EPYC), summing to 7 s.", "Together these used 8.4 vCPU-minutes."]}}